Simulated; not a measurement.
{"formula": "Ba12Pt5P", "space_group": "C2/m", "property": "electric field gradients and quadrupole couplings", "method": {"name": "r²SCAN+rVV10", "program": "dft", "known_error": "In our tests on 74 crystals, 83 quadrupole couplings of various elements lay typically 10% from the measured ones, and within 25% four times in five, though small ones can be far off."}, "notes": ["The gradients are for atoms at rest. Vzz is the tensor's principal value of largest size. A coupling is the size of eQVzz/h, for the isotope's tabulated quadrupole moment Q (Stone, IAEA, INDC(NDS)-0833, 2021). A site's number counts its element's sites in the structure's order.", "Spin–orbit coupling is left out, which can move the gradients at and beside Pt. In our tests it moved some heavy elements' by next to nothing, and Bi's in Bi₂Se₃ by over half."], "caution": "Some of these results are doubtful; see the notes after them.", "values": {"sites": {"Ba1": {"Vzz_1e21_V_per_m2": -8.65, "asymmetry": 0.03, "Vzz_axis": "towards a neighbouring P", "isotope": "137Ba", "quadrupole_coupling_size_MHz": 49.3, "highest_NQR_line_MHz": 24.7}, "Ba2": {"Vzz_1e21_V_per_m2": -0.15, "asymmetry": 0.81, "Vzz_axis": "along b", "isotope": "137Ba", "quadrupole_coupling_size_MHz": 0.882, "highest_NQR_line_MHz": 0.487}, "Ba3": {"Vzz_1e21_V_per_m2": -0.24, "asymmetry": 0.8, "Vzz_axis": "at 59° to its shortest bond (to Pt)", "isotope": "137Ba", "quadrupole_coupling_size_MHz": 1.4, "highest_NQR_line_MHz": 0.769}, "Ba4": {"Vzz_1e21_V_per_m2": -8.68, "asymmetry": 0.02, "Vzz_axis": "towards a neighbouring P", "isotope": "137Ba", "quadrupole_coupling_size_MHz": 49.5, "highest_NQR_line_MHz": 24.8}, "Pt1": {"Vzz_1e21_V_per_m2": null}, "Pt2": {"Vzz_1e21_V_per_m2": null}, "Pt3": {"Vzz_1e21_V_per_m2": null}, "P": {"Vzz_1e21_V_per_m2": 0.61, "asymmetry": 0.12}}}, "structure": {"cell": {"a": 7.909, "b": 13.701, "c": 15.316, "beta": 99.69}, "sites": [["Ba", "4i", 0.2026, 0, 0.612], ["Ba", "4i", 0.369, 0, 0.1098], ["Ba", "8j", 0.1303, 0.1668, 0.8888], ["Ba", "8j", 0.2033, 0.3331, 0.6121], ["Pt", "2a", 0, 0, 0], ["Pt", "4g", 0, 0.3326, 0], ["Pt", "4h", 0, 0.1668, 0.5], ["P", "2d", 0, 0.5, 0.5]], "relaxed_in": "r²SCAN+rVV10", "starting_structure": "a calculated one from the Alexandria database"}, "ground_state": {"method": "r²SCAN+rVV10", "program": "dft", "energy_above_hull_meV_per_atom": 33, "magnetic_order": "none"}, "notes_on_the_results": {"notes": ["In 10²¹ V/m², Vzz comes out as −2.37 (asymmetry 0.64) at Pt1, −1.98 (asymmetry 0.25) at Pt2 and −3.65 (asymmetry 0.07) at Pt3. That isn't given as a value, since it's what is left of large parts that cancel, on which our codes have disagreed.", "At Ba2, a coarser mesh of k-points changes the gradient by 16%.", "At Ba3, a coarser mesh of k-points changes the gradient by 13%.", "At P, a coarser mesh of k-points may change the gradient by up to a quarter, or by 0.04 × 10²¹ V/m² where it is small.", "Where the asymmetry is near 1, Vzz's sign and axis say little."]}, "run_times": {"this_property": ["r²SCAN+rVV10 single point with electric field gradients, 2 runs (18 atoms): 29 s (120 k-points) and 56 s (256 k-points) on 16 vCPUs (AMD EPYC)."]}}